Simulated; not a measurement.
{"material": "ScRu on Si(111)", "family": "metallic compounds on silicon and germanium", "design": {"semiconductor": "Si", "face": "(111)", "contact": "ScRu"}, "name": "ScRu on Si(111)", "semiconductor": "Si", "semiconductor_face": "(111)", "contact": "ScRu", "contact_structure": "relaxed from COD 1523180", "contact_space_group": "Pm-3m", "spin": "none, so any magnetic order is left out", "terminating_element": null, "segregated_element": null, "method": "Periodic cells of alternating semiconductor and contact, each with two interfaces and its own orientation of the contact, which takes the strain. The learned potential PET-MAD chose each cell's endings and arrangement. Our DFT code then relaxed all but the semiconductor's middle in r²SCAN (PAW, 480 eV). A barrier joins r²SCAN's Fermi level to the bulk's HSE06 band edges through the electrostatic potential in that middle, with spin–orbit coupling in the valence edge. It and the interface energy are means of the cell's two interfaces. The interface energy is against the bulk semiconductor and the strained contact, whose strain energy is the learned potential's, at the chemical potentials given, which are in the middle of any range that is left free, and against the pure element for any added atoms. That with no reservoir has each cell at the potentials that favour it least, of those that the two crystals allow. A relaxation has settled once its forces are under 0.12 eV/Å and the next step promises under 0.03 eV, or once they are under 0.35 eV/Å and two steps have gained under 0.03 eV.", "check_against_measurements": {"summary": "This method failed its comparison with measurements on such contacts. Against published barriers of 12 compound contacts on Si and Ge, half of them sputtered nitrides and most with one reading, it was 0.30 eV off (root mean square). The difference between two contacts was 0.36 eV off, which is worse than the 0.26 eV of predicting none, and had the right sign in only 7 of 18 pairs that differ by 0.2 eV or more. Three of the nitrides, including the worst miss, had an amorphous layer at the interface, which the calculation lacks, but it fails without them too. SiGe and interface energies are unchecked. So these values are this method's, and aren't known to be a real contact's.", "properties": {}}, "notes": ["every interface is clean and at 0 K; the search lets the outer 3 to 4 Å of each crystal mix, which for a reactive metal can take up most or all of the contact, as that may be only 11 Å thick", "the search is short and can miss the lowest arrangement, and the barriers have no image lowering or band bending", "the k-mesh is shifted to leave out the zone's centre, so states at a band's very edge aren't sampled; a negative barrier means that the Fermi level lies in the band, and its size is rough", "VASP supplied the band edges' small steps from the k-mesh to the true extrema, and the spin–orbit shift"], "caution": "Some of these results are doubtful; see the notes after them.", "electron_barrier_eV": 0.33, "hole_barrier_eV": 0.79, "hse06_band_gap_eV": 1.12, "interface_energy_J_per_m2": -0.8, "interface_energy_with_no_reservoir_J_per_m2": -0.7, "values_are": "means over the cells", "cells_without_a_result": 0, "barrier_standard_error_eV": 0.1, "barrier_standard_error_is": "from the 0.14 eV by which such a contact's cells usually scatter", "chemical_potentials_against_the_elements_eV": {"Si": 0.0, "Sc": -0.58, "Ru": -0.58}, "cells": [{"contact_face": "(111)", "contact_strains_percent": [-1.6, -1.6], "area_angstrom2": 51.3, "formula": "Ru21Sc21Si64", "electron_barrier_eV": 0.27, "hole_barrier_eV": 0.85, "interface_energy_J_per_m2": -0.83, "rough_electron_barriers_at_the_semiconductors_upper_and_lower_faces_from_the_field_in_its_middle_eV": [0.39, 0.15], "depth_of_the_deepest_atom_whose_bonding_differs_from_the_bulks_angstrom": 3.9, "k_mesh": [4, 4, 1], "largest_force_eV_per_angstrom": 0.102, "relaxation_settled": true, "thickest_mixed_layer_angstrom": 3.0, "contact_atoms": 42, "contact_atoms_over_3.6_angstrom_from_the_semiconductors": 20, "structure_from_the_learned_potential": {"lattice_angstrom": [[7.693, 0.0, 0.0], [-3.846, 6.662, 0.0], [-1.472, 2.008, 36.69]], "species": ["Sc", "Sc", "Sc", "Ru", "Ru", "Ru", "Sc", "Sc", "Sc", "Ru", "Ru", "Si", "Si", "Si", "Ru", "Si", "Si", "Sc", "Sc", "Si", "Si", "Si", "Si", "Si", "Si", "Si", "Si", "Si", "Si", "Si", "Si", "Si", "Si", "Si", "Si", "Si", "Si", "Si", "Si", "Si", "Si", "Si", "Si", "Si", "Si", "Si", "Si", "Si", "Si", "Si", "Si", "Si", "Si", "Si", "Si", "Si", "Si", "Si", "Si", "Si", "Si", "Si", "Si", "Si", "Si", "Si", "Si", "Si", "Si", "Si", "Ru", "Si", "Sc", "Si", "Si", "Si", "Si", "Si", "Si", "Ru", "Ru", "Si", "Sc", "Sc", "Sc", "Ru", "Ru", "Ru", "Sc", "Sc", "Sc", "Ru", "Ru", "Ru", "Sc", "Sc", "Sc", "Ru", "Ru", "Ru", "Sc", "Sc", "Sc", "Ru", "Ru", "Ru"], "cartesian_positions_angstrom": [[1.492, 1.596, -15.812], [5.332, 3.829, -15.782], [1.482, 6.051, -15.778], [0.189, 3.867, -14.809], [4.055, 6.021, -14.761], [4.064, 1.587, -14.746], [6.663, 1.618, -13.87], [2.748, 3.781, -13.856], [-1.115, 6.104, -13.752], [5.372, 3.8, -12.737], [1.489, 6.045, -12.738], [0.193, 3.831, -12.537], [3.899, 6.047, -12.471], [4.16, 1.68, -12.441], [1.477, 1.643, -12.169], [-1.468, 4.38, -10.616], [0.732, 5.417, -10.589], [6.166, 1.346, -10.548], [3.317, 4.156, -10.536], [-2.666, 6.601, -10.438], [3.087, 1.439, -10.308], [0.808, 2.888, -10.274], [0.163, 6.651, -8.41], [-1.905, 3.454, -8.367], [-3.774, 6.683, -8.299], [1.87, 3.203, -8.184], [5.838, 1.191, -7.522], [3.807, 4.437, -7.503], [2.04, 1.004, -7.414], [0.025, 4.472, -7.424], [1.923, 1.11, -5.104], [0.0, 4.442, -5.104], [5.77, 1.11, -5.104], [3.846, 4.442, -5.104], [3.846, 2.221, -4.318], [1.923, 5.552, -4.318], [0.0, 2.221, -4.318], [-1.923, 5.552, -4.318], [3.846, 2.221, -1.963], [1.923, 5.552, -1.963], [0.0, 2.221, -1.963], [-1.923, 5.552, -1.963], [-1.923, 3.331, -1.178], [-3.846, 6.662, -1.178], [1.923, 3.331, -1.178], [0.0, 6.662, -1.178], [-1.923, 3.331, 1.178], [-3.846, 6.662, 1.178], [1.923, 3.331, 1.178], [0.0, 6.662, 1.178], [0.0, 4.442, 1.963], [1.923, 1.11, 1.963], [3.846, 4.442, 1.963], [5.77, 1.11, 1.963], [0.0, 4.442, 4.318], [1.923, 1.11, 4.318], [3.846, 4.442, 4.318], [5.77, 1.11, 4.318], [1.923, 5.552, 5.104], [3.846, 2.221, 5.104], [-1.923, 5.552, 5.104], [0.0, 2.221, 5.104], [3.822, 2.2, 7.406], [2.028, 5.581, 7.429], [0.044, 2.295, 7.517], [-1.79, 5.549, 7.489], [0.117, 0.013, 8.157], [3.972, 0.024, 8.187], [2.066, 3.423, 8.356], [5.645, 3.192, 8.432], [-2.493, 5.078, 9.916], [5.497, 1.648, 10.344], [0.009, 3.601, 10.253], [7.579, 0.485, 10.454], [-0.475, 6.443, 10.441], [3.102, 3.787, 10.662], [1.387, 5.639, 11.813], [1.422, 1.592, 11.845], [5.294, 3.684, 11.877], [3.818, 1.584, 12.019], [3.759, 5.721, 12.301], [0.058, 3.603, 12.922], [6.374, 1.301, 13.276], [-1.295, 5.94, 13.301], [2.683, 3.603, 13.501], [1.234, 5.769, 14.178], [5.242, 3.611, 14.204], [1.248, 1.442, 14.186], [3.87, 5.848, 15.287], [3.882, 1.374, 15.306], [0.004, 3.607, 15.513], [6.413, 1.363, 16.136], [2.601, 3.605, 16.194], [-1.276, 5.857, 16.127], [1.31, 5.851, 17.196], [1.306, 1.365, 17.198], [5.125, 3.613, 17.196], [0.015, 3.608, 18.146], [3.862, 5.83, 18.1], [3.863, 1.388, 18.1], [6.424, 1.381, 19.021], [2.587, 3.608, 19.029], [-1.271, 5.842, 19.015], [1.293, 5.827, 20.039], [1.293, 1.394, 20.056], [5.152, 3.611, 20.034]]}, "structure_relaxed_in_r2scan": {"lattice_angstrom": [[7.693, 0.0, 0.0], [-3.846, 6.662, 0.0], [-1.492, 2.009, 36.689]], "species": ["Sc", "Sc", "Sc", "Ru", "Ru", "Ru", "Sc", "Sc", "Sc", "Ru", "Ru", "Si", "Si", "Si", "Ru", "Si", "Si", "Sc", "Sc", "Si", "Si", "Si", "Si", "Si", "Si", "Si", "Si", "Si", "Si", "Si", "Si", "Si", "Si", "Si", "Si", "Si", "Si", "Si", "Si", "Si", "Si", "Si", "Si", "Si", "Si", "Si", "Si", "Si", "Si", "Si", "Si", "Si", "Si", "Si", "Si", "Si", "Si", "Si", "Si", "Si", "Si", "Si", "Si", "Si", "Si", "Si", "Si", "Si", "Si", "Si", "Ru", "Si", "Sc", "Si", "Si", "Si", "Si", "Si", "Si", "Ru", "Ru", "Si", "Sc", "Sc", "Sc", "Ru", "Ru", "Ru", "Sc", "Sc", "Sc", "Ru", "Ru", "Ru", "Sc", "Sc", "Sc", "Ru", "Ru", "Ru", "Sc", "Sc", "Sc", "Ru", "Ru", "Ru"], "cartesian_positions_angstrom": [[1.51, 1.586, -15.805], [5.352, 3.82, -15.77], [1.5, 6.045, -15.785], [0.214, 3.837, -14.839], [4.079, 6.022, -14.786], [4.068, 1.576, -14.777], [6.66, 1.591, -13.872], [2.784, 3.774, -13.843], [-1.084, 6.071, -13.75], [5.392, 3.762, -12.759], [1.513, 6.025, -12.764], [0.218, 3.794, -12.567], [3.928, 6.041, -12.477], [4.166, 1.658, -12.458], [1.524, 1.604, -12.161], [-1.452, 4.382, -10.641], [0.751, 5.382, -10.628], [6.156, 1.32, -10.562], [3.36, 4.144, -10.565], [-2.653, 6.549, -10.452], [3.099, 1.445, -10.303], [0.788, 2.894, -10.317], [0.142, 6.667, -8.428], [-1.904, 3.442, -8.372], [-3.755, 6.677, -8.3], [1.857, 3.181, -8.205], [5.84, 1.186, -7.519], [3.805, 4.428, -7.501], [2.046, 1.006, -7.397], [0.022, 4.483, -7.44], [1.923, 1.11, -5.104], [0.0, 4.442, -5.104], [5.77, 1.11, -5.104], [3.846, 4.442, -5.104], [3.846, 2.221, -4.318], [1.923, 5.552, -4.318], [0.0, 2.221, -4.318], [-1.923, 5.552, -4.318], [3.846, 2.221, -1.963], [1.923, 5.552, -1.963], [0.0, 2.221, -1.963], [-1.923, 5.552, -1.963], [-1.923, 3.331, -1.178], [-3.846, 6.662, -1.178], [1.923, 3.331, -1.178], [0.0, 6.662, -1.178], [-1.923, 3.331, 1.178], [-3.846, 6.662, 1.178], [1.923, 3.331, 1.178], [0.0, 6.662, 1.178], [0.0, 4.442, 1.963], [1.923, 1.11, 1.963], [3.846, 4.442, 1.963], [5.77, 1.11, 1.963], [0.0, 4.442, 4.318], [1.923, 1.11, 4.318], [3.846, 4.442, 4.318], [5.77, 1.11, 4.318], [1.923, 5.552, 5.104], [3.846, 2.221, 5.104], [-1.923, 5.552, 5.104], [0.0, 2.221, 5.104], [3.884, 2.198, 7.411], [2.055, 5.586, 7.423], [0.079, 2.298, 7.515], [-1.799, 5.552, 7.496], [0.126, 0.027, 8.178], [3.963, 0.006, 8.15], [2.115, 3.422, 8.346], [5.697, 3.236, 8.412], [-2.496, 5.106, 9.928], [5.592, 1.751, 10.341], [0.043, 3.637, 10.27], [7.593, 0.49, 10.486], [-0.482, 6.469, 10.402], [3.126, 3.756, 10.658], [1.329, 5.734, 11.851], [1.448, 1.671, 11.835], [5.32, 3.689, 11.886], [3.847, 1.599, 11.951], [3.694, 5.675, 12.284], [0.03, 3.624, 12.924], [6.333, 1.288, 13.323], [-1.343, 5.983, 13.282], [2.684, 3.595, 13.518], [1.215, 5.735, 14.218], [5.262, 3.634, 14.221], [1.207, 1.474, 14.193], [3.855, 5.844, 15.298], [3.852, 1.371, 15.322], [0.005, 3.619, 15.524], [6.4, 1.37, 16.132], [2.597, 3.604, 16.201], [-1.296, 5.856, 16.136], [1.291, 5.85, 17.214], [1.294, 1.37, 17.206], [5.124, 3.604, 17.206], [0.008, 3.608, 18.153], [3.854, 5.83, 18.099], [3.856, 1.39, 18.094], [6.42, 1.379, 19.031], [2.576, 3.605, 19.04], [-1.28, 5.841, 19.024], [1.293, 5.821, 20.064], [1.288, 1.392, 20.067], [5.149, 3.605, 20.045]]}}, {"contact_face": "(110)", "contact_strains_percent": [6.5, 4.3], "area_angstrom2": 64.1, "formula": "Ru27Sc30Si78", "electron_barrier_eV": 0.39, "hole_barrier_eV": 0.73, "interface_energy_J_per_m2": -0.78, "depth_of_the_deepest_atom_whose_bonding_differs_from_the_bulks_angstrom": 3.9, "k_mesh": [4, 4, 1], "largest_force_eV_per_angstrom": 0.044, "relaxation_settled": true, "thickest_mixed_layer_angstrom": 3.2, "contact_atoms": 57, "contact_atoms_over_3.6_angstrom_from_the_semiconductors": 25, "structure_from_the_learned_potential": {"lattice_angstrom": [[0.0, 6.662, 0.0], [-9.616, -3.331, 0.0], [-3.403, -2.922, 38.637]], "species": ["Sc", "Sc", "Sc", "Ru", "Ru", "Ru", "Sc", "Ru", "Si", "Sc", "Si", "Sc", "Sc", "Sc", "Ru", "Ru", "Ru", "Ru", "Si", "Si", "Si", "Si", "Si", "Si", "Sc", "Sc", "Si", "Si", "Si", "Si", "Si", "Si", "Si", "Si", "Si", "Si", "Si", "Si", "Si", "Si", "Si", "Si", "Si", "Si", "Si", "Si", "Si", "Si", "Si", "Si", "Si", "Si", "Si", "Si", "Si", "Si", "Si", "Si", "Si", "Si", "Si", "Si", "Si", "Si", "Si", "Si", "Si", "Si", "Si", "Si", "Si", "Si", "Si", "Si", "Si", "Si", "Si", "Si", "Si", "Si", "Si", "Si", "Si", "Si", "Si", "Si", "Sc", "Si", "Si", "Si", "Si", "Si", "Si", "Ru", "Ru", "Sc", "Ru", "Si", "Sc", "Sc", "Si", "Si", "Si", "Ru", "Ru", "Sc", "Ru", "Ru", "Sc", "Sc", "Sc", "Ru", "Ru", "Ru", "Ru", "Sc", "Sc", "Sc", "Sc", "Ru", "Ru", "Ru", "Ru", "Sc", "Sc", "Sc", "Sc", "Ru", "Ru", "Ru", "Ru", "Sc", "Sc", "Sc", "Sc"], "cartesian_positions_angstrom": [[-3.13, 1.74, -15.377], [-3.073, 5.229, -15.318], [-7.916, -1.51, -15.245], [-0.784, 3.378, -15.05], [-5.464, -0.022, -14.994], [-0.589, -0.008, -14.995], [-7.756, 1.686, -14.962], [-5.368, 3.335, -14.955], [-3.163, 3.642, -13.307], [-1.212, 1.609, -13.145], [-8.402, -2.926, -13.062], [-0.644, 4.85, -12.916], [-5.692, -1.826, -12.887], [-4.931, 1.462, -12.871], [-3.042, -0.51, -12.539], [-8.271, -0.473, -12.506], [-7.118, 2.236, -11.737], [-2.906, 3.55, -10.925], [-6.623, 0.093, -10.832], [-0.672, 2.534, -10.784], [-1.083, 0.003, -10.763], [-3.028, 1.232, -10.768], [-4.331, -0.97, -10.555], [-5.317, 3.189, -10.495], [-8.024, -2.24, -10.364], [-8.985, 1.341, -10.091], [-1.988, 3.358, -8.519], [-3.874, 0.004, -8.349], [-7.569, -0.075, -8.282], [-0.086, -0.01, -8.281], [-5.732, 3.334, -8.192], [-1.967, 1.164, -7.506], [-3.81, 4.47, -7.43], [-0.029, 4.38, -7.468], [-7.715, -2.271, -7.452], [-5.737, 1.105, -7.445], [-7.693, -2.221, -5.104], [-3.846, 4.442, -5.104], [-5.77, 1.11, -5.104], [0.0, 4.442, -5.104], [-1.923, 1.11, -5.104], [-5.77, -1.11, -4.318], [-1.923, 5.552, -4.318], [-3.846, 2.221, -4.318], [-7.693, 2.221, -4.318], [0.0, 2.221, -4.318], [-5.77, -1.11, -1.963], [-1.923, 5.552, -1.963], [-3.846, 2.221, -1.963], [-7.693, 2.221, -1.963], [0.0, 2.221, -1.963], [-3.846, 0.0, -1.178], [0.0, 6.662, -1.178], [-1.923, 3.331, -1.178], [-5.77, 3.331, -1.178], [-7.693, 0.0, -1.178], [-3.846, 0.0, 1.178], [0.0, 6.662, 1.178], [-1.923, 3.331, 1.178], [-5.77, 3.331, 1.178], [-7.693, 0.0, 1.178], [-1.923, 1.11, 1.963], [-7.693, -2.221, 1.963], [0.0, 4.442, 1.963], [-3.846, 4.442, 1.963], [-5.77, 1.11, 1.963], [-1.923, 1.11, 4.318], [-7.693, -2.221, 4.318], [0.0, 4.442, 4.318], [-3.846, 4.442, 4.318], [-5.77, 1.11, 4.318], [0.0, 2.221, 5.104], [-5.77, -1.11, 5.104], [-7.693, 2.221, 5.104], [-1.923, 5.552, 5.104], [-3.846, 2.221, 5.104], [-0.041, 2.238, 7.41], [-2.031, 5.512, 7.442], [-7.769, 2.244, 7.464], [-5.734, -1.082, 7.496], [-3.812, 2.138, 7.502], [-5.765, 3.304, 8.163], [-0.181, 0.017, 8.17], [-7.719, 0.008, 8.191], [-1.922, 3.348, 8.348], [-3.827, -0.029, 8.545], [-7.938, -2.418, 9.905], [-1.025, 0.575, 10.449], [-5.534, 3.19, 10.52], [-0.938, 3.019, 10.522], [-5.221, 0.752, 10.53], [-7.82, 0.259, 10.545], [-3.359, 4.051, 10.718], [-3.189, -0.324, 11.012], [-6.014, -1.161, 11.743], [-9.545, 2.037, 12.28], [-2.007, 3.632, 12.58], [-7.167, 3.429, 12.688], [-9.086, -1.268, 12.644], [-4.377, 2.22, 12.821], [-7.106, 0.748, 12.876], [-2.063, 0.751, 12.894], [-3.906, 5.319, 13.126], [-8.872, 0.506, 14.612], [-8.928, -2.924, 14.643], [-6.44, -1.276, 14.75], [-3.983, 0.443, 14.79], [-4.053, 3.805, 14.916], [-1.658, 5.458, 14.97], [-1.678, 2.224, 15.048], [-6.488, 2.157, 15.097], [-1.654, 3.833, 17.065], [-6.495, 3.833, 17.016], [-1.648, 0.466, 17.048], [-6.476, 0.427, 16.994], [-4.092, -1.192, 17.093], [-8.853, -1.196, 17.009], [-4.061, 2.108, 17.15], [-8.906, 2.143, 17.053], [-4.072, 3.804, 19.216], [-8.889, -2.854, 19.192], [-4.066, 0.468, 19.227], [-8.887, 0.47, 19.181], [-6.505, -1.176, 19.17], [-1.636, 2.142, 19.212], [-6.492, 2.123, 19.182], [-1.662, 5.469, 19.218], [-6.477, 3.816, 21.274], [-1.674, 0.51, 21.414], [-6.491, 0.497, 21.309], [-1.632, 3.771, 21.434], [-8.935, -1.196, 21.339], [-4.002, 2.129, 21.368], [-8.905, 2.114, 21.332], [-4.064, -1.202, 21.32]]}, "structure_relaxed_in_r2scan": {"lattice_angstrom": [[0.0, 6.662, 0.0], [-9.616, -3.331, 0.0], [-3.35, -2.954, 38.501]], "species": ["Sc", "Sc", "Sc", "Ru", "Ru", "Ru", "Sc", "Ru", "Si", "Sc", "Si", "Sc", "Sc", "Sc", "Ru", "Ru", "Ru", "Ru", "Si", "Si", "Si", "Si", "Si", "Si", "Sc", "Sc", "Si", "Si", "Si", "Si", "Si", "Si", "Si", "Si", "Si", "Si", "Si", "Si", "Si", "Si", "Si", "Si", "Si", "Si", "Si", "Si", "Si", "Si", "Si", "Si", "Si", "Si", "Si", "Si", "Si", "Si", "Si", "Si", "Si", "Si", "Si", "Si", "Si", "Si", "Si", "Si", "Si", "Si", "Si", "Si", "Si", "Si", "Si", "Si", "Si", "Si", "Si", "Si", "Si", "Si", "Si", "Si", "Si", "Si", "Si", "Si", "Sc", "Si", "Si", "Si", "Si", "Si", "Si", "Ru", "Ru", "Sc", "Ru", "Si", "Sc", "Sc", "Si", "Si", "Si", "Ru", "Ru", "Sc", "Ru", "Ru", "Sc", "Sc", "Sc", "Ru", "Ru", "Ru", "Ru", "Sc", "Sc", "Sc", "Sc", "Ru", "Ru", "Ru", "Ru", "Sc", "Sc", "Sc", "Sc", "Ru", "Ru", "Ru", "Ru", "Sc", "Sc", "Sc", "Sc"], "cartesian_positions_angstrom": [[-3.177, 1.719, -15.381], [-3.122, 5.222, -15.326], [-7.977, -1.5, -15.25], [-0.831, 3.372, -15.045], [-5.522, -0.032, -14.982], [-0.611, -0.031, -14.959], [-7.813, 1.673, -14.987], [-5.42, 3.337, -14.923], [-3.234, 3.648, -13.294], [-1.214, 1.633, -13.158], [-8.403, -2.954, -13.083], [-0.681, 4.849, -12.943], [-5.743, -1.809, -12.887], [-4.98, 1.447, -12.882], [-3.118, -0.55, -12.538], [-8.312, -0.491, -12.521], [-7.14, 2.207, -11.747], [-2.972, 3.519, -10.905], [-6.741, 0.069, -10.815], [-0.697, 2.426, -10.733], [-1.153, -0.053, -10.768], [-3.054, 1.188, -10.779], [-4.366, -1.024, -10.545], [-5.369, 3.169, -10.509], [-8.036, -2.301, -10.323], [-9.136, 1.286, -10.099], [-1.996, 3.353, -8.542], [-3.86, -0.005, -8.353], [-7.607, -0.082, -8.303], [-0.081, -0.018, -8.262], [-5.733, 3.326, -8.187], [-1.96, 1.168, -7.498], [-3.804, 4.46, -7.434], [-0.054, 4.376, -7.46], [-7.718, -2.281, -7.434], [-5.748, 1.079, -7.455], [-7.693, -2.221, -5.104], [-3.846, 4.442, -5.104], [-5.77, 1.11, -5.104], [0.0, 4.442, -5.104], [-1.923, 1.11, -5.104], [-5.77, -1.11, -4.318], [-1.923, 5.552, -4.318], [-3.846, 2.221, -4.318], [-7.693, 2.221, -4.318], [0.0, 2.221, -4.318], [-5.77, -1.11, -1.963], [-1.923, 5.552, -1.963], [-3.846, 2.221, -1.963], [-7.693, 2.221, -1.963], [0.0, 2.221, -1.963], [-3.846, 0.0, -1.178], [0.0, 6.662, -1.178], [-1.923, 3.331, -1.178], [-5.77, 3.331, -1.178], [-7.693, 0.0, -1.178], [-3.846, 0.0, 1.178], [0.0, 6.662, 1.178], [-1.923, 3.331, 1.178], [-5.77, 3.331, 1.178], [-7.693, 0.0, 1.178], [-1.923, 1.11, 1.963], [-7.693, -2.221, 1.963], [0.0, 4.442, 1.963], [-3.846, 4.442, 1.963], [-5.77, 1.11, 1.963], [-1.923, 1.11, 4.318], [-7.693, -2.221, 4.318], [0.0, 4.442, 4.318], [-3.846, 4.442, 4.318], [-5.77, 1.11, 4.318], [0.0, 2.221, 5.104], [-5.77, -1.11, 5.104], [-7.693, 2.221, 5.104], [-1.923, 5.552, 5.104], [-3.846, 2.221, 5.104], [-0.041, 2.232, 7.409], [-2.035, 5.499, 7.448], [-7.768, 2.232, 7.474], [-5.722, -1.072, 7.498], [-3.809, 2.129, 7.492], [-5.753, 3.304, 8.175], [-0.179, 0.007, 8.162], [-7.709, -0.003, 8.224], [-1.919, 3.324, 8.361], [-3.816, -0.029, 8.525], [-7.929, -2.438, 9.922], [-0.998, 0.551, 10.438], [-5.484, 3.25, 10.529], [-0.941, 2.97, 10.551], [-5.29, 0.752, 10.537], [-7.77, 0.184, 10.569], [-3.33, 4.127, 10.802], [-3.207, -0.23, 10.954], [-5.94, -1.172, 11.858], [-9.568, 1.99, 12.267], [-1.982, 3.537, 12.613], [-7.2, 3.389, 12.701], [-9.069, -1.308, 12.67], [-4.418, 2.192, 12.81], [-7.14, 0.742, 12.902], [-2.088, 0.801, 12.87], [-3.791, 5.293, 13.108], [-8.871, 0.489, 14.614], [-8.907, -2.97, 14.669], [-6.481, -1.285, 14.819], [-3.964, 0.41, 14.736], [-4.051, 3.772, 14.879], [-1.635, 5.445, 14.966], [-1.684, 2.186, 15.076], [-6.508, 2.136, 15.121], [-1.649, 3.813, 17.03], [-6.471, 3.825, 16.98], [-1.634, 0.444, 17.02], [-6.455, 0.382, 16.956], [-4.065, -1.213, 17.058], [-8.862, -1.219, 16.993], [-4.057, 2.085, 17.122], [-8.905, 2.115, 17.05], [-4.059, 3.782, 19.152], [-8.889, -2.878, 19.132], [-4.06, 0.446, 19.17], [-8.882, 0.447, 19.12], [-6.49, -1.198, 19.123], [-1.635, 2.13, 19.151], [-6.482, 2.101, 19.12], [-1.662, 5.452, 19.167], [-6.463, 3.779, 21.18], [-1.658, 0.504, 21.311], [-6.483, 0.478, 21.228], [-1.63, 3.741, 21.349], [-8.923, -1.222, 21.245], [-3.995, 2.104, 21.264], [-8.904, 2.098, 21.239], [-4.059, -1.238, 21.224]]}}], "notes_on_the_results": {"notes": ["in all of its cells the two crystals have mixed, so the interface isn't abrupt: the barrier there is that of the mixed layer found, and not of the contact's own crystal and face, and the interface energy includes the heat of that reaction, as far as this thin cell and short search let it go", "the search could add or remove atoms at the chemical potentials given, as if from a reservoir, and the interface energy includes what that gained; had the two crystals been their only source, with pure elements left over, the same cells would give −0.70 J/m², or less if those elements reacted in turn"]}, "run_times": ["structure search with the learned potential PET-MAD, 5 runs (106 to 178 atoms): 461 to 887 s each on 16 vCPUs (AMD EPYC, Intel Xeon).", "r²SCAN relaxation in our DFT code, 2 runs (106 to 135 atoms): 87 to 158 s each on 16 vCPUs (AMD EPYC).", "r²SCAN single point in our DFT code (106 atoms): 509 s on 16 vCPUs (AMD EPYC).", "r²SCAN single point in our DFT code (135 atoms): 127 s on 16 vCPUs (AMD EPYC)."]}